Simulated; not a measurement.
{"formula": "Sn6P2Se3S", "space_group": "C2/m", "property": "plasma frequency and Fermi velocity", "method": {"name": "r²SCAN+rVV10", "program": "The DFT code and BoltzTraP2 26.3.1", "known_error": "In our tests on 28 metals, its plasma frequencies missed the measured ones by 13% in the median and were mostly too high, most of all in the magnets Fe and FeSn, at 1.7 and 2.6 times the measured."}, "notes": ["BoltzTraP2 interpolated the bands from 4521 irreducible k-points. The sums over the Fermi surface are at 300 K, without spin–orbit coupling. The plasma frequency is Drude's, unscreened. All electrons are taken to have one mean free path λ, which isn't calculated. Correlations that make electrons heavier are left out."], "values": {"plasma_frequency_eV": 4.17, "rms_fermi_velocity_1e5_m_per_s": 6.65, "resistivity_times_mean_free_path_1e-16_ohm_m2": 20.3, "lowest_plasma_frequency_eV": 3.6, "highest_plasma_frequency_eV": 4.43, "resistivity_times_mean_free_path_along_best_axis_1e-16_ohm_m2": 18.2, "resistivity_times_mean_free_path_along_worst_axis_1e-16_ohm_m2": 25.5}, "structure": {"cell": {"a": 17.988, "b": 4.043, "c": 8.235, "beta": 103.88}, "sites": [["Sn", "4i", 0.1679, 0, 0.5979], ["Sn", "4i", 0.1731, 0, 0.0704], ["Sn", "4i", 0.4941, 0, 0.2528], ["P", "4i", 0.334, 0, 0.1665], ["Se", "2a", 0, 0, 0], ["Se", "4i", 0.3322, 0, 0.6674], ["S", "2c", 0, 0, 0.5]], "relaxed_in": "r²SCAN+rVV10", "starting_structure": "a calculated one from the Alexandria database"}, "ground_state": {"method": "r²SCAN+rVV10", "program": "dft", "energy_above_hull_meV_per_atom": 76, "magnetic_order": "none"}, "notes_on_the_results": {"notes": ["The plasma frequency is 4.43 eV along c, 4.41 along b and 3.60 normal to the bc plane, with a root mean square of 4.17. On their own k-mesh, these sums have 0.36 states per eV and atom at the Fermi level.", "The resistivity times λ is 18.2 × 10⁻¹⁶ Ω m² along c, 18.6 along b and 25.5 normal to the bc plane, with a harmonic mean of 20.3."]}, "run_times": {"this_property": ["r²SCAN+rVV10 single point with band energies, 11 runs (12 atoms, 160 k-points): from 14 s (bands at 85 k-points) to 59 s (bands at 1,453 k-points) on 16 vCPUs (AMD EPYC), summing to 6.2 min.", "BoltzTraP2, band interpolation and Boltzmann transport, 4 runs (12 atoms, 5 bands): from 5 s (205 irreducible k-points) to 10 s (1,453 irreducible k-points) on 4 vCPUs (AMD EPYC), summing to 27 s.", "BoltzTraP2, band interpolation and Boltzmann transport (12 atoms, 5 bands, 4,521 irreducible k-points): 56 s on 32 vCPUs (AMD EPYC).", "Together these used 2.2 vCPU-hours."]}}